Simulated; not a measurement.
{"formula": "Ce4IrBr5", "space_group": "C2/m", "property": "Mössbauer parameters", "of": {"nucleus": "193Ir"}, "method": {"name": "r²SCAN", "program": "our DFT code", "known_error": "In our tests its isomer shifts missed 7 measured ones by 0.12 mm/s on average, of a range of 2.5, but none was in an alloy."}, "notes": ["The parameters are for atoms at rest. They are calculated with harder PAW data than usual. Velocities are for the γ ray of 73 keV. They are calculated without the U, on the structure and in the magnetic order that r²SCAN+U gave. The splitting has the sign of eQVzz, for the ground level's tabulated quadrupole moment Q of +751 mb (Stone, IAEA, INDC(NDS)-0833, 2021).", "The hyperfine field rests on the calculated magnetic order, leaves out its orbital and dipolar parts, which can be as large, and isn't given as a value. It has hardly been tested at this nucleus, and may be several times off.", "The isomer shift is against Ir metal, from the density at the nucleus by a straight line that is fitted to the measured shifts of 7 sites. So few sites make the known error itself unsure, and five of them are complex ions, which we calculated in salts of our own choice. We have compared this nucleus's splitting with measurement in only one oxide, where they agreed.", "Spin–orbit coupling is left out, which can move the gradients at and beside Ce and Ir. In our tests it moved some heavy elements' by next to nothing, and Bi's in Bi₂Se₃ by over half.", "The gradients are those of the magnetic state, whose order, uneven filling of the orbitals or slight distortion can give a site a gradient or an asymmetry that the structure's symmetry forbids.", "In our repeats, our DFT code's and VASP's largest splittings of this nucleus differed by over a quarter in 8 of 34 crystals.", "The remaining notes are on the crystal's structure and ground state.", "r²SCAN+U can choose the wrong magnetic order, or give one to a crystal that really has none."], "caution": "The crystal's structure or ground state is in some doubt; see the notes after the results.", "values": {"sites": {"Ir": {"isomer_shift_mm_per_s": 3.72, "contact_hyperfine_field_T": null}}}, "structure": {"cell": {"a": 18.79, "b": 4.333, "c": 8.787, "beta": 105.41}, "sites": [["Ce", "4i", 0.1484, 0, 0.0865], ["Ce", "4i", 0.4983, 0, 0.776], ["Ir", "2a", 0, 0, 0], ["Br", "2c", 0, 0, 0.5], ["Br", "4i", 0.3284, 0, 0.6621], ["Br", "4i", 0.3284, 0, 0.1517]], "relaxed_in": "r²SCAN+U (U = 1 eV on Ce)", "starting_structure": "a calculated one from the Open Quantum Materials Database"}, "ground_state": {"method": "r²SCAN+U", "program": "our DFT code", "energy_above_hull_meV_per_atom": 5, "magnetic_order": "ferromagnetic", "kind_of_order_is_decided_in_this_method": false}, "notes_on_the_results": {"notes": ["At Ir the calculation gives a contact hyperfine field of −70.6 T, counted as positive along the crystal's net spin moment.", "The remaining notes are on the crystal's structure and ground state.", "The magnetic order is undecided, since the lowest states are too close to rank with confidence.", "The magnetic order is in doubt, since the runs that ranked the orders may have filled the orbitals differently.", "The electrons with a U may settle in several states, and this is the lowest that a search found in this cell.", "The crystal comes out as a metal with its U, which suits insulators: a U favours moments, and an order of charges or orbitals that would open a gap can be missed.", "The ground state leaves out spin–orbit coupling, which would change its few states at the Fermi level."]}, "run_times": {"this_property": ["Our DFT code, r²SCAN single point (10 atoms, 36 k-points, spin-polarised): 13 min on 4 vCPUs (Intel Xeon).", "Our DFT code, r²SCAN single point, 2 runs (10 atoms, 288 k-points, spin-polarised): 17 to 18 min each on 16 vCPUs (Intel Xeon).", "Our DFT code, r²SCAN single point with electric field gradients, with its SCF unconverged (10 atoms, 1,280 k-points, spin-polarised, 800 eV cutoff): 72 min on 32 vCPUs (Intel Xeon).", "Our DFT code, r²SCAN single point with electric field gradients, with its SCF unconverged (10 atoms, 600 k-points, spin-polarised, 800 eV cutoff): 71 min on 16 vCPUs (Intel Xeon).", "Our DFT code, r²SCAN single point with electric field gradients, 2 runs (10 atoms, spin-polarised, 800 eV cutoff): 56 min (600 k-points) and 2.1 h (1,280 k-points) on 32 vCPUs (Intel Xeon).", "Together these used 166 vCPU-hours."]}}